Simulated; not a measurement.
{"property": "core-level binding energies and their shifts (XPS)", "surface": "Si(100)-(2×1), with one NH₂ and one H on each dimer, and every NH₂ on the same side of the row", "species": "MoO2Cl2 (dichlorodioxomolybdenum), adsorbed whole. Its Mo is bonded to 2 N of the surface.", "structure_from": "r²SCAN+rVV10 in our DFT code relaxed it, after a search with a learned potential. It's the lowest structure found in which the adsorbate stays whole, but the search also met a lower product of a reaction. In that functional it lies at -1.23 eV from the clean slab and the free adsorbate.", "series": ["Core levels after adsorption of compounds of Mo on Si(100)-(2×1), with one NH₂ and one H on each dimer, and every NH₂ on the same side of the row, changing the ligands", "Core levels after adsorption of MoO2Cl2 on Si(100), changing how the surface is ended"], "slab": "The slab was cut from the bulk crystal, with 7 atomic layers and an H-capped back. The lowest 2 layers and their H are held. The top's arrangement is the lowest in DFT of several that annealing with the learned potential PET-MAD-S proposed. Here its cell has 56 Si, 28 H, 4 N, Mo, 2 O and 2 Cl in all, on 1.18 nm², which makes 0.85 of the added species per nm².", "definition": "A binding energy is the energy that takes one electron out of that atom's core shell, with the other electrons relaxed and the nuclei held, as in the main line of an X-ray photoelectron spectrum (XPS). It counts from the clean face's vacuum level, with the substrate's own lines held where they are on the clean face, as spectra are aligned in practice. A measured spectrum counts from the sample's Fermi level, and so lies several eV lower, so it's the distances between the lines here, the substrate's included, that compare with one. A shift is this line less the other, so that a positive one is a higher binding energy. Its initial-state part is the change in the depth of the shell's Kohn–Sham level without a hole, and its final-state part is the rest, which is negative where the hole is better screened. Satellites, multiplets and vibrations are left out.", "method": "Plane-wave PAW DFT in VASP 6.6.1, in r²SCAN, HSE06 and PBEsol, all on that one structure, with a cutoff of 450 eV, real-space projectors, Gaussian smearing of 0.05 eV, a shifted 2×2 mesh, and the Coulomb kernel cut off across the vacuum. The PAW files are Si_GW, H, N_GW, Mo_sv, O and Cl_GW. Each energy is the difference of two self-consistent total energies, with and without the hole (ΔSCF). The hole is spherical and has no spin, and the rest of the core is frozen. The runs have no spin. The electron leaves the slab. Our own classical correction turns the thin slab, with a hole in every cell, into a thick solid with one hole. It treats the hole as a charge in a layered dielectric (after Komsa and Pasquarello, Phys. Rev. Lett. 110, 095505, 2013), whose permittivity is the slab's own answer to a field in r²SCAN. With a hole the bands' fillings are held, with few or no empty bands, so VASP's warnings of too few bands and of their order are expected. The energy is minimised until a step gains under 3 meV, or for at most 16 steps (twice, if those still gain over 30), in PBEsol from the ground state's orbitals, and then in each other functional from the last one's. That aims at the state which grows out of the ground state, though where the hole pulls an empty level down, electrons can drift into it. HSE06 took one point of that mesh, plus r²SCAN's change from there to the whole mesh. Charges are Bader's, from critic2, and count the hole's own. They're only a rough guide to a shift, since a hole makes its atom's basin swell, and the border between two atoms of one element moves easily. So a species' gain of Bader electrons overstates what the hole draws from the slab, most of all where its atom is bonded to the surface. A bond here is a distance within about 0.4 Å of the sum of two covalent radii.", "scale": "", "known_errors": "Our lab check was on bare and ended faces of Si, Ge, diamond and SiC, small organic molecules on Si and Ge, and bare III–V faces. r²SCAN missed 31 measured shifts between two lines of one element in one sample by 0.12 eV on average, or 25% of their mean size (HSE06 by 0.12 eV and PBEsol by 0.14 eV), and by 0.6 at most, and had the right sign in 24 of the 25 of 0.2 eV or more. It missed 6 distances between lines of unlike elements by 0.17 eV on average, or 0.06% (HSE06 by 0.16 eV and PBEsol by 0.24 eV), and by 0.3 at most. In a change of those from one species or surface to another it missed by 0.23 eV, or 25% of the changes' mean size. That met our own marks. It had no case like this one, with such a species on this sort of substrate, so these values' errors may be larger. A transition metal's own line in a compound is less sure: r²SCAN missed 6 measured shifts of Ti, Cr, Fe and Co between gases by 0.45 eV on average, or 18% (HSE06 by 0.30 eV). The scale of Mo is set in a metallic crystal, and carries over to other materials less well. On such scales r²SCAN's binding energies of gases were off from measurements by -0.1 to +0.1 eV for Sn, -1.2 to -0.3 eV for Ti, -1.1 to -0.3 eV for Cr, +0.3 to +0.4 eV for Fe and +0.2 to +0.9 eV for Co (at most 0.3%), and no other element was tested. A distance between such a line and another element's has that error too, and shifts between like compounds should be surer. On the molecules by which we chose the PAW files, r²SCAN's shifts differed on average from those of all-electron PySCF, whose whole core relaxes, by 0.17 eV for Mo (3%; 4 molecules; 0.04 eV in the final-state part alone), 0.09 eV for Cl (3%; 7 molecules; 0.03 eV in the final-state part alone), 0.03 eV for O (2%; 8 molecules; 0.05 eV in the final-state part alone), 0.04 eV for N (1%; 8 molecules; 0.02 eV in the final-state part alone) and 0.18 eV for Si (7%; 6 molecules; 0.11 eV in the final-state part alone). In tests on a few insulators and semiconductors, a line moved by 0.03 eV on average and 0.16 at most with the holes twice as far apart, at the same coverage (21 holes, in PBEsol); by 0.03 eV on average and 0.10 at most with a thicker slab (9 holes, in PBEsol); by 0.01 eV on average and 0.08 at most with a finer k-mesh (15 holes, in PBEsol); by 0.03 eV on average and 0.13 at most with a cutoff of 600 eV and exact projectors (9 holes, in r²SCAN). No shift of a surface species from a free molecule was checked against measurements, and such a one also has the error of the face's vacuum level. The lines are for this coverage, and include the field of the species in the other cells. In three PBEsol tests outside metals, a quarter of the coverage moved a line by 0.14 to 0.37 eV, or 14 to 27% of the species' change to the vacuum level. A line also depends on its structure: bonds 0.02 Å shorter moved one molecule's Hf 4f by 0.22 eV.", "substrate": {"about": "Its own lines are of a hole on one atom near the clean slab's middle, which is only 6 Å under its outermost atoms, moved by their initial-state shifts to the mean of that element's atoms there.", "binding_energy_eV": {"Si 2p3/2": {"r²SCAN": 103.25, "HSE06": 103.36, "PBEsol": 103.39}}, "standard_deviation_of_those_atoms'_levels_in_r²SCAN_eV": {"Si": 0.16}, "electronic_permittivity_in_the_slab's_middle_in_r²SCAN": 11.4, "change_of_the_vacuum_level_from_the_clean_face's_in_r²SCAN_eV": 1.16}, "lines": [{"line": "Mo 3d5/2", "atom": "Mo1", "which_is": "Mo in MoO2Cl2, bonded to 2 O and 2 Cl, and to 2 N of the surface", "atoms_like_it_with_itself": 1, "bond_lengths_ang": {"O": [1.68, 1.71], "Cl": [2.31, 2.42], "surface N": [2.35, 2.59]}, "height_over_the_clean_face's_outermost_heavy_atom_ang": 1.4, "doubt": "Its energy was slow to settle, probably as electrons drifted into a level that the hole pulls down. So every functional's value may include some or all of that transfer, and a measured line may be split, or lie higher. The functionals differ by over 1 eV, which is far more than usual.", "binding_energy_eV": {"r²SCAN": 235.5, "HSE06": 236.25, "PBEsol": 235.05}, "shifts": [{"from": "free MoO2Cl2's Mo bonded to 2 O and 2 Cl", "eV": {"r²SCAN": -4.11, "HSE06": -4.02, "PBEsol": -4.09}, "initial-state_part_in_r²SCAN_eV": -1.35, "final-state_part_in_r²SCAN_eV": -2.76}], "in_r²SCAN": {"bader_charge_without_and_with_the_hole_e": [2.49, 2.11], "species'_gain_of_bader_electrons_with_the_hole": 0.67, "correction_for_the_hole's_images_already_included_eV": 2.73}}, {"line": "Cl 2p3/2", "atom": "Cl2", "which_is": "Cl in MoO2Cl2, bonded to Mo", "atoms_like_it_with_itself": 2, "bond_lengths_ang": {"Mo": [2.42]}, "height_over_the_clean_face's_outermost_heavy_atom_ang": 1.5, "binding_energy_eV": {"r²SCAN": 202.53, "HSE06": 202.57, "PBEsol": 202.56}, "shifts": [{"from": "free MoO2Cl2's Cl bonded to Mo", "eV": {"r²SCAN": -4.01, "HSE06": -4.02, "PBEsol": -4.01}, "initial-state_part_in_r²SCAN_eV": -2.47, "final-state_part_in_r²SCAN_eV": -1.54}], "in_r²SCAN": {"bader_charge_without_and_with_the_hole_e": [-0.61, 0.05], "species'_gain_of_bader_electrons_with_the_hole": 0.18, "range_of_the_like_atoms'_initial-state_shifts_from_this_one_eV": [0.0, 0.32], "correction_for_the_hole's_images_already_included_eV": 3.06}}, {"line": "O 1s", "atom": "O3", "which_is": "O in MoO2Cl2, bonded to Mo", "atoms_like_it_with_itself": 2, "bond_lengths_ang": {"Mo": [1.71]}, "height_over_the_clean_face's_outermost_heavy_atom_ang": 0.4, "rerun": "So r²SCAN and HSE06 were run again from r²SCAN's own ground state, which stops sooner, with less of that transfer, and those are the values here. Where a transfer is real, the first value may be the better one. PBEsol's correction for the images takes the new dipole too. At first r²SCAN gave 534.51 eV.", "doubt": "Its energy was slow to settle, probably as electrons drifted into a level that the hole pulls down. So every functional's value may include some or all of that transfer, and a measured line may be split, or lie higher. ", "binding_energy_eV": {"r²SCAN": 534.77, "HSE06": 534.79, "PBEsol": 534.82}, "shifts": [{"from": "free MoO2Cl2's O bonded to Mo", "eV": {"r²SCAN": -3.62, "HSE06": -3.65, "PBEsol": -3.64}, "initial-state_part_in_r²SCAN_eV": -1.81, "final-state_part_in_r²SCAN_eV": -1.81}], "in_r²SCAN": {"bader_charge_without_and_with_the_hole_e": [-0.85, -0.57], "species'_gain_of_bader_electrons_with_the_hole": 0.23, "range_of_the_like_atoms'_initial-state_shifts_from_this_one_eV": [0.0, 0.25], "correction_for_the_hole's_images_already_included_eV": 3.02}}, {"line": "N 1s", "atom": "N4", "which_is": "surface N bonded to 2 H and Si, and to Mo of the species", "atoms_like_it_with_itself": 1, "bond_lengths_ang": {"H": [1.02, 1.02], "Si": [1.77], "species Mo": [2.59]}, "height_over_the_clean_face's_outermost_heavy_atom_ang": -0.1, "binding_energy_eV": {"r²SCAN": 402.54, "HSE06": 402.59, "PBEsol": 402.52}, "in_r²SCAN": {"bader_charge_without_and_with_the_hole_e": [-1.61, -1.45], "correction_for_the_hole's_images_already_included_eV": 2.79}}, {"line": "N 1s", "atom": "N5", "which_is": "surface N bonded to 2 H and Si, and to Mo of the species", "atoms_like_it_with_itself": 1, "bond_lengths_ang": {"H": [1.02, 1.02], "Si": [1.8], "species Mo": [2.35]}, "height_over_the_clean_face's_outermost_heavy_atom_ang": -0.1, "binding_energy_eV": {"r²SCAN": 403.13, "HSE06": 403.2, "PBEsol": 403.12}, "in_r²SCAN": {"bader_charge_without_and_with_the_hole_e": [-1.61, -1.44], "correction_for_the_hole's_images_already_included_eV": 2.81}}], "agreement_of_the_functionals": {"shifts_whose_sign_they_agree_on": 3, "shifts_whose_sign_they_disagree_on": 0, "their_mean_span": "0.04 eV, or 1% of the shifts' mean size"}, "clean_face's_top_atoms'_binding_energies_in_r²SCAN_eV": ["N bonded to 2 H and Si, 0.0 Å deep: 402.50"], "structure": {"about": "In Å, with z along the outward normal. The atoms with lines are numbered, and the rest of the species and the slab's nearest atoms follow.", "cell_ang": [[10.872, 0.0, 0.0], [0.0, 10.872, 0.0], [0.0, 0.0, 24.0]], "atoms": ["Mo1 0.00 0.00 0.00", "Cl2 -1.75 1.68 0.05", "O3 0.88 -1.02 -1.05", "N4 -1.88 -0.97 -1.49", "N5 0.77 1.64 -1.49", "O 1.14 0.63 1.06", "Cl -1.07 -1.43 1.46", "H -2.26 -1.71 -0.91", "H -2.58 -0.22 -1.50", "H 0.02 2.33 -1.51", "H 1.54 2.08 -0.99", "Si -1.45 -1.54 -3.11", "Si 1.29 1.15 -3.15", "H 3.46 -0.86 -1.71", "H 0.60 -3.68 -1.69", "Si 3.01 -0.54 -3.09", "Si 0.25 -3.25 -3.08", "H -2.05 4.53 -1.71", "Si -0.51 0.23 -4.35", "Si 2.21 2.96 -4.35", "Si -3.23 -2.48 -4.34", "H -4.80 1.77 -1.71", "N 3.45 4.02 -1.41"]}, "run_times": ["the ground state of a slab in VASP, in PBEsol and then r²SCAN, with its answer to a field (93 atoms): 647 s on 16 vCPUs (Intel Xeon).", "the ground state of a slab in VASP, in PBEsol and then r²SCAN and then HSE06 (93 atoms): 765 s on 16 vCPUs (AMD EPYC).", "a core hole of a slab in VASP, in PBEsol and then r²SCAN, 5 runs (93 atoms): 237 to 448 s each on 16 vCPUs (AMD EPYC).", "a core hole of a slab in VASP, in PBEsol and then r²SCAN and then HSE06, 5 runs (93 atoms): 445 to 861 s each on 16 vCPUs (AMD EPYC).", "a core hole of a slab in VASP, in r²SCAN (93 atoms): 372 s on 16 vCPUs (AMD EPYC).", "a core hole of a slab in VASP, in r²SCAN and then HSE06 (93 atoms): 301 s on 16 vCPUs (AMD EPYC)."]}